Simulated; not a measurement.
{"formula": "Na5NbS4Cl2", "space_group": "Amm2", "property": "refractive index and optical absorption", "method": {"name": "r²SCAN+rVV10 by independent particles, moved to HSE06's gap, without excitons, local fields, phonons or spin–orbit coupling", "program": "dft", "known_error": "In our tests on 54 crystals with direct gaps over 1.2 eV, it missed the refractive index measured below the gap by 3% on average, while Abbe numbers were about a quarter too high, and absorption near the edge was often only half the measured."}, "notes": ["The onsets share the error of HSE06's gap. We have no test on such crystals, and in our tests on other compounds of early transition metals HSE06 was usually wider than the measured gap, mostly an edge of absorption, by 0.4 to 1.0 eV.", "Coordinates of k are in the reciprocal axes of the conventional cell.", "The remaining notes are on the crystal's structure and ground state.", "The gap in r²SCAN+rVV10 is typically 20 to 30% too narrow, by our tests."], "structure": {"cell": {"a": 8.005, "b": 11.063, "c": 6.737}, "sites": [["Na", "2a", 0, 0, 0], ["Na", "8f", 0.2514, 0.1957, 0.4849], ["Nb", "2b", 0.5, 0, 0.9633], ["S", "4c", 0.2713, 0, 0.7613], ["S", "4e", 0.5, 0.1641, 0.1695], ["Cl", "4d", 0, 0.1955, 0.2192]], "relaxed_in": "r²SCAN+rVV10", "starting_structure": "a calculated one from the Alexandria database"}, "values": {"refractive_index_at_long_wavelengths": 1.95, "electronic_permittivity": 3.81, "refractive_index_at_589_nm": 2.06, "refractive_index_at_589_nm_by_polarisation": {"along a": 2.01, "along b": 2.07, "along c": 2.08}, "birefringence_at_long_wavelengths": 0.052, "birefringence_at_589_nm": 0.068, "abbe_number": 11, "onset_of_direct_absorption_at_1_per_μm_eV": 3.23, "onset_above_band_gap_eV": 0.03, "onset_of_direct_absorption_at_10_per_μm_eV": 3.64, "direct_absorption_at_589_nm_per_μm": 0, "efficiency_of_an_ideal_solar_cell_0.5_μm_thick_by_direct_absorption_percent": 2.6}, "ground_state": {"method": "r²SCAN+rVV10", "program": "dft", "energy_above_hull_meV_per_atom": 42, "magnetic_order": "none"}, "notes_on_the_results": {"notes": ["Every transition is moved up by 0.64 eV, which makes the least direct gap 3.23 eV, as in HSE06. The band gap in HSE06 is 3.20 eV, and without phonons nothing is absorbed between the two.", "The transition across r²SCAN+rVV10's least direct gap, at the zone-boundary point k = (0, 1, 0), is allowed: its Kane energy 2|p|²/m is 1.00 eV, as a mean over polarisations (0.00 along a, 3.0 along b and 0.00 along c).", "Some polarisation reaches 1 per μm at 3.23 eV, and at 3.55 eV all of them do, a spread of 0.33 eV. By axis, it is first reached at 3.33 eV along a, 3.23 eV along b and 3.55 eV along c.", "Up to 10 eV, the mean ε₂, smoothed by 0.1 eV, has peaks of 3.8 at 4.0 eV, 4.5 at 5.0 eV, 4.1 at 5.7 eV and 4.5 at 6.6 eV.", "Sunlight (AM1.5G) offers 1.1 mA/cm² above the band gap of 3.20 eV, of which a film 500 nm thick on a mirror, with no reflection at its front, absorbs 1.0. With only the radiative loss of a perfect absorber with that gap, a film's efficiency would be 2.6%."]}, "run_times": {"this_property": ["HSE06 single point with band energies (12 atoms, 36 k-points, bands at 3 k-points): 8 s on 16 vCPUs (AMD EPYC).", "r²SCAN+rVV10 single point with independent-particle optics (12 atoms, 60 k-points, 30-point k-mesh for the optics, 108 bands, k·p interpolation between the k-points): 56 s on 4 vCPUs (Intel Xeon).", "r²SCAN+rVV10 single point with independent-particle optics (12 atoms, 60 k-points, 1 k-point for the optics, 30 empty bands): 33 s on 4 vCPUs (Intel Xeon).", "Together these used 8.1 vCPU-minutes."]}}